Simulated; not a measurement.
{"formula": "K2Ca(SeO3)2", "space_group": "R-3m", "property": "spin–orbit splittings at the band edges", "method": {"name": "r²SCAN with spin–orbit coupling", "program": "dft", "known_error": "In our tests on 11 semiconductors with no atom heavier than tellurium, r²SCAN's split-off energies were typically 5% under the measured ones (in Carrier and Wei, arXiv:cond-mat/0403409), while its gaps are usually too narrow, and its spin splittings have had only one test against measurement (Sakano et al., arXiv:1205.3005)."}, "notes": ["The bands, and so the gap, were made self-consistent with spin–orbit coupling, with no atom moved.", "The crystal has an inversion, which with time reversal keeps every level twofold, so no band's spins are split.", "Coordinates of k are in the reciprocal axes of the conventional cell.", "The remaining notes are on the crystal's structure and ground state.", "The gap in r²SCAN is typically 20 to 30% too narrow, by our tests."], "structure": {"cell": {"a": 5.77, "c": 18.984}, "sites": [["K", "6c", 0, 0, 0.1962], ["Ca", "3a", 0, 0, 0], ["Se", "6c", 0, 0, 0.3775], ["O", "18h", 0.1547, 0.8453, 0.5859]], "relaxed_in": "r²SCAN", "starting_structure": "a calculated one, made by putting other elements into a structure from the Materials Project or the Crystallography Open Database and relaxing it with the learned potential PET-OMat"}, "values": {"r²SCAN_gap_without_the_coupling_eV": 4.86, "r²SCAN_gap_with_the_coupling_eV": 4.85, "valence_top_at": "zone-boundary point k = (0, 0.5, 1)", "conduction_bottom_at": "near k = (0.34, 0.3, 0.48)", "valence_spin_splitting_meV": 0, "valence_spin_splitting_coefficient_α_eV_Å": 0, "conduction_spin_splitting_meV": 0, "conduction_spin_splitting_coefficient_α_eV_Å": 0}, "ground_state": {"method": "r²SCAN", "program": "dft", "energy_above_hull_meV_per_atom": 0, "magnetic_order": "none"}, "notes_on_the_results": {"notes": ["Without the coupling, neither edge is a threefold level that lies clear of the other bands, so no split-off energy is given."]}, "run_times": {"this_property": ["r²SCAN+SOC single point with band energies (11 atoms, 4×4×4 k-mesh, with a search for the band edges over many further k-points): 10 s on 16 vCPUs (Intel Xeon)."]}}